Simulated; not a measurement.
{"formula": "K2CdSbH", "space_group": "P2_1/m", "property": "electric field gradients and quadrupole couplings", "method": {"name": "r²SCAN+rVV10", "program": "dft", "known_error": "In our tests on 74 crystals, 83 quadrupole couplings of various elements lay typically 10% from the measured ones, and within 25% four times in five, though small ones can be far off."}, "notes": ["The gradients are for atoms at rest. Vzz is the tensor's principal value of largest size. A coupling is the size of eQVzz/h, for the isotope's tabulated quadrupole moment Q (Stone, IAEA, INDC(NDS)-0833, 2021). A site's number counts its element's sites in the structure's order.", "Spin–orbit coupling is left out, which can move the gradients at and beside Sb. In our tests it moved some heavy elements' by next to nothing, and Bi's in Bi₂Se₃ by over half.", "Our tests had no ²H.", "The remaining notes are on the crystal's structure and ground state.", "The gap in r²SCAN+rVV10 is typically 20 to 30% too narrow, by our tests."], "values": {"sites": {"K1": {"Vzz_1e21_V_per_m2": 1.5, "asymmetry": 0.68, "isotope": "39K", "quadrupole_coupling_size_MHz": 2.18, "highest_NQR_line_MHz": 1.17}, "K2": {"Vzz_1e21_V_per_m2": 0.5, "asymmetry": 0.77, "isotope": "39K", "quadrupole_coupling_size_MHz": 0.735, "highest_NQR_line_MHz": 0.402}, "Cd": {"Vzz_1e21_V_per_m2": 6.58, "asymmetry": 0.41}, "Sb": {"Vzz_1e21_V_per_m2": 9.24, "asymmetry": 0.78, "Vzz_axis": "along b", "isotope": "121Sb", "quadrupole_coupling_size_MHz": 121, "highest_NQR_line_MHz": 33.3}, "H": {"Vzz_1e21_V_per_m2": 0.37, "asymmetry": 0.08, "isotope": "2H", "quadrupole_coupling_size_MHz": 0.026, "highest_NQR_line_MHz": 0.02}}}, "structure": {"cell": {"a": 7.424, "b": 4.794, "c": 8.306, "beta": 107.92}, "sites": [["K", "2e", 0.1242, 0.25, 0.3682], ["K", "2e", 0.2511, 0.25, 0.9509], ["Cd", "2e", 0.5795, 0.25, 0.6773], ["Sb", "2e", 0.6364, 0.25, 0.3273], ["H", "2e", 0.8307, 0.25, 0.8356]], "relaxed_in": "r²SCAN+rVV10", "starting_structure": "a calculated one from the Alexandria database"}, "ground_state": {"method": "r²SCAN+rVV10", "program": "dft", "energy_above_hull_meV_per_atom": 2, "magnetic_order": "none"}, "notes_on_the_results": {"notes": ["By Löwdin's projections, Sb's p orbital along the axis of Vzz holds 1.51 electrons, and the two across it 1.62 each on average. These counts move charge from anions to cations, so they compare only between sites with like neighbours, and to about 0.03 electron. In our tests an imbalance of under 0.2 electron followed the gradient poorly."]}, "run_times": {"this_property": ["r²SCAN+rVV10 single point with electric field gradients (10 atoms, 140 k-points): 9 s on 16 vCPUs (Intel Xeon).", "r²SCAN+rVV10 single point (10 atoms, 140 k-points): 16 s on 16 vCPUs (Intel Xeon).", "Together these used 6.7 vCPU-minutes."]}}